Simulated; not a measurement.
{"material": "amorphous SiO₂/largely crystalline HfO₂ with an oxide layer of 75% B and 25% Sm", "family": "dipole layers between amorphous silica and largely crystalline hafnia", "design": {"dopant": "Sm", "codopant": "B", "share": 75}, "added_cations_1e14_per_cm2": {"B": 5.44, "Sm": 1.81}, "method": "Learned potentials made this structure. NEP89 quenched the two films, and PET-MAD relaxed them, and then, with every mass set to 25 u, melted the middle of the stack at 5000 K, held it at 3200 K for 4.5 ps, cooled it to 1400 K in 9 ps and then to 100 K, and relaxed it. r²SCAN in our DFT code at 500 eV (PAW, Γ point, dipole correction) then relaxed it for up to 12 steps, towards 0.12 eV/Å. Atoms tagged 0 stayed where the potentials put them, and those tagged 2 moved as one body. The undoped stacks' and crystalline oxides' values were calculated beforehand in our DFT code, with the same PAW files. A threshold shift is the vacuum step of a blank, which is the same stack with a layer of HfO₂, less this stack's. The learned potential is poor for open 4f shells, so it melted Y in place of Sm, and only the DFT relaxation tells the two apart. There Sm is trivalent, with its 4f electrons held in the core, so their levels are left out of the gap.", "check_against_measurements": "This method missed its check: for six elements, differences between mean shifts were 0.32 V off, where 0.25 was allowed and predicting no change gives 0.44. That supports a large change's direction, and not its size. The other quantities are unchecked. No measured shift was compared for B. No measured shift was compared for Sm.", "limits": "There is no silicon channel, gate metal or fixed charge, and the layer was put at the interface by hand. The potentials have no explicit long-range electrostatics. PET-MAD's energies favour large dipoles more than r²SCAN's do, so it probably exaggerates differences between layers. The slab's free faces can set its gap. The melt's height is fixed by an assumed volume for each oxide, which the added thickness mostly repeats.", "note": "This is one small glass. Its step scatters from glass to glass by 0.6 to 1.2 V, depending on the layer, so only the mean of many is a prediction. A state's shares are as our DFT code divides it among the atoms, and another division would give other shares.", "caution": "Some of these results are doubtful; see the notes after them.", "zero_of_the_shifts": "The blank only adds HfO₂ to HfO₂, which should shift nothing, yet its vacuum step lies 0.26 ± 0.05 V from that of the stack with no layer, for an unknown cause. So the zero of these shifts is unsure by about that much, and those from the blank were mostly more negative than the measured ones. This layer's mean shift is negative from the blank and positive from the stack with no layer, so the calculation doesn't show which way it moves a threshold.", "threshold_shift_of_all_cells_V": {"mean": -0.208, "standard_error": 0.078, "cells": 127, "mean_from_the_stack_with_no_layer": 0.052}, "r2SCAN": {"vacuum_step_hafnia_less_silica_eV": -1.359, "slab_gap_eV": 4.13, "highest_filled_state_shares": {"Si": 0.02, "O": 0.95, "Hf": 0.03, "B": 0.0, "Sm": 0.01}, "lowest_empty_state_shares": {"Si": 0.0, "O": 0.4, "Hf": 0.6, "B": 0.0, "Sm": 0.0}, "threshold_shift_V": 0.738, "largest_force_left_eV_per_angstrom": 0.119, "dopants": {"B": {"effective_coordination_number": 2.95, "oxygen_bond_angstrom": 1.371, "share_of_its_oxygens_on_Si": 0.35, "share_of_its_oxygens_on_Hf": 0.59}, "Sm": {"effective_coordination_number": 3.84, "oxygen_bond_angstrom": 2.23, "share_of_its_oxygens_on_Si": 0.56, "share_of_its_oxygens_on_Hf": 0.56}}, "Si_O_Si_bridges": 39, "oxygens_on_one_Si": 18, "O_O_bonds": 0}, "structure_from_the_learned_potentials": {"cell_angstrom": [10.5, 10.5, 29.0], "elements": "Si O O Si Si O O O O Si O O O Si O Si O Si O O O O Si O Si Si Si Si O O Si O O O Si Si Si Si O O O O Si O O O Si O O O O O O O O Si O O O O O O O O O Si O Si O Si O Si O O O Hf O O Hf O Hf Hf Hf O O Hf Hf O Hf O O O Hf O Hf O O O O O Hf Hf O O Hf O Hf O O O O O O Hf Hf O O Hf O O O O O Hf O Hf O O O Hf O Hf O O O Hf Hf O O Hf O O O O B O O O O B O B B O B Sm O O Sm O O O O B", "tags": "01111010111010101101110001110011001101001000010100111111110111100010000121221121212121122221121111212221221111211112212212112222221221121211212111111111111111111111", "positions_angstrom": [[6.169, 8.598, 8.512], [4.145, 9.583, 17.826], [9.743, 3.217, 9.617], [9.931, 9.912, 10.888], [9.239, 4.603, 13.519], [3.147, 6.063, 6.753], [3.354, 5.952, 11.021], [7.966, 6.501, 6.009], [5.65, 8.151, 10.013], [7.543, 3.99, 15.468], [9.857, 6.008, 14.101], [3.481, 0.656, 8.172], [7.243, 3.166, 18.227], [1.668, 5.991, 7.443], [7.672, 4.579, 13.967], [1.436, 3.488, 6.144], [1.384, 7.631, 11.251], [3.61, 1.762, 13.831], [7.749, 8.847, 8.703], [4.272, 4.854, 13.296], [5.105, 1.254, 10.17], [2.666, 3.067, 14.27], [9.06, 3.06, 6.489], [9.16, 4.525, 7.134], [2.323, 1.757, 8.36], [10.417, 3.803, 10.987], [4.563, 5.195, 11.751], [1.87, 6.3, 10.503], [2.502, 4.258, 5.131], [5.231, 5.897, 5.353], [8.776, 7.832, 9.393], [9.255, 4.475, 11.907], [0.892, 1.212, 8.882], [1.892, 6.64, 8.923], [6.542, 7.492, 11.212], [0.703, 6.09, 15.013], [6.396, 6.218, 6.497], [3.106, 4.655, 14.405], [6.425, 4.864, 7.434], [9.197, 1.808, 7.523], [8.121, 9.295, 14.307], [5.918, 7.503, 7.352], [6.14, 3.351, 6.857], [2.119, 2.193, 6.808], [5.834, 2.175, 7.926], [2.967, 2.674, 9.595], [3.899, 4.96, 5.78], [4.014, 5.03, 18.998], [10.445, 3.09, 5.549], [4.702, 3.563, 6.108], [10.002, 3.387, 14.239], [0.852, 9.933, 11.681], [0.905, 5.042, 10.659], [2.53, 0.585, 13.987], [5.818, 6.212, 11.805], [4.146, 2.447, 10.74], [4.92, 3.864, 10.903], [9.286, 0.676, 10.107], [7.493, 2.953, 5.974], [3.782, 1.956, 12.223], [8.02, 7.155, 10.667], [10.031, 8.696, 9.847], [0.651, 2.58, 11.703], [9.209, 6.753, 8.341], [0.376, 6.528, 6.522], [5.028, 0.92, 8.591], [5.906, 6.851, 16.064], [9.854, 1.72, 9.005], [5.696, 10.062, 8.091], [9.309, 6.097, 6.892], [1.32, 4.409, 7.504], [1.722, 1.336, 17.552], [7.248, 10.094, 22.052], [3.669, 8.557, 15.753], [1.994, 2.358, 23.817], [5.498, 3.73, 22.342], [7.369, 8.882, 18.029], [1.914, 0.214, 16.48], [3.75, 6.313, 23.445], [2.299, 8.817, 20.199], [1.998, 3.728, 22.344], [5.017, 5.439, 17.11], [8.997, 8.98, 22.345], [2.692, 1.181, 18.893], [5.501, 5.168, 23.868], [7.031, 1.989, 19.781], [0.201, 7.601, 19.726], [7.247, 7.568, 21.86], [0.25, 6.315, 23.445], [0.245, 7.567, 21.86], [8.998, 7.609, 23.818], [5.361, 8.573, 20.172], [9.271, 10.176, 18.378], [5.5, 10.418, 23.867], [3.455, 6.769, 19.797], [3.548, 5.068, 15.876], [0.206, 8.862, 18.269], [8.921, 3.686, 20.237], [1.995, 7.608, 23.82], [0.244, 1.18, 18.251], [1.997, 8.979, 22.346], [7.25, 6.314, 23.444], [3.743, 7.567, 21.861], [7.027, 0.681, 18.027], [0.248, 1.065, 23.442], [0.248, 10.092, 22.054], [0.038, 2.576, 19.766], [9.061, 6.495, 19.39], [8.934, 8.891, 20.2], [1.663, 2.902, 17.012], [0.244, 2.316, 21.858], [5.642, 3.517, 20.333], [10.377, 3.944, 18.175], [5.969, 1.912, 16.431], [7.249, 7.657, 19.652], [8.998, 10.418, 23.868], [3.742, 2.316, 21.859], [8.367, 4.788, 18.425], [0.25, 4.844, 22.055], [1.999, 10.417, 23.869], [1.916, 3.37, 20.212], [5.495, 2.359, 23.813], [1.64, 6.256, 19.705], [3.864, 10.126, 19.654], [2.001, 5.166, 23.869], [3.748, 1.065, 23.443], [8.995, 2.359, 23.814], [3.748, 4.843, 22.054], [5.496, 7.609, 23.816], [8.998, 3.73, 22.342], [0.913, 7.606, 15.496], [7.249, 1.066, 23.441], [3.747, 10.092, 22.055], [3.805, 7.274, 17.826], [5.196, 1.045, 19.952], [5.498, 8.98, 22.344], [3.892, 2.976, 19.505], [7.244, 2.319, 21.858], [5.981, 4.044, 15.966], [1.827, 9.318, 14.999], [8.999, 5.168, 23.868], [9.032, 10.123, 16.365], [7.249, 4.845, 22.052], [6.634, 6.022, 18.692], [0.771, 3.979, 17.111], [6.774, 8.458, 12.59], [0.762, 5.051, 16.291], [6.171, 10.106, 16.21], [8.932, 1.122, 19.855], [1.548, 8.73, 12.038], [7.716, 2.378, 15.578], [7.977, 9.134, 12.946], [6.798, 9.979, 17.396], [1.862, 5.58, 13.974], [3.859, 8.464, 17.119], [5.78, 8.44, 14.865], [4.911, 1.593, 14.731], [2.272, 8.666, 13.153], [0.64, 1.755, 13.606], [8.412, 4.912, 16.48], [10.394, 10.191, 14.421], [4.584, 2.666, 17.688], [8.791, 9.621, 12.02], [9.225, 9.896, 15.07]]}, "structure_after_r2SCAN": {"cell_angstrom": [10.5, 10.5, 29.0], "elements": "Si O O Si Si O O O O Si O O O Si O Si O Si O O O O Si O Si Si Si Si O O Si O O O Si Si Si Si O O O O Si O O O Si O O O O O O O O Si O O O O O O O O O Si O Si O Si O Si O O O Hf O O Hf O Hf Hf Hf O O Hf Hf O Hf O O O Hf O Hf O O O O O Hf Hf O O Hf O Hf O O O O O O Hf Hf O O Hf O O O O O Hf O Hf O O O Hf O Hf O O O Hf Hf O O Hf O O O O B O O O O B O B B O B Sm O O Sm O O O O B", "tags": "01111010111010101101110001110011001101001000010100111111110111100010000121221121212121122221121111212221221111211112212212112222221221121211212111111111111111111111", "positions_angstrom": [[6.169, 8.598, 8.512], [3.582, 9.623, 17.884], [9.672, 3.211, 9.617], [9.768, 9.887, 10.958], [8.78, 4.659, 13.482], [3.147, 6.063, 6.753], [3.154, 5.747, 10.979], [7.966, 6.501, 6.009], [5.556, 8.129, 9.957], [7.013, 4.072, 15.418], [9.379, 6.08, 14.04], [3.481, 0.656, 8.172], [6.623, 3.2, 18.193], [1.668, 5.991, 7.443], [7.198, 4.628, 13.899], [1.436, 3.488, 6.144], [1.455, 7.716, 11.208], [3.245, 1.753, 13.786], [7.749, 8.847, 8.703], [3.928, 5.033, 13.382], [5.058, 1.258, 10.18], [2.343, 3.106, 14.15], [9.06, 3.06, 6.489], [9.16, 4.525, 7.134], [2.323, 1.757, 8.36], [10.192, 3.896, 11.011], [4.362, 5.156, 11.833], [1.735, 6.314, 10.494], [2.502, 4.258, 5.131], [5.231, 5.897, 5.353], [8.694, 7.765, 9.425], [8.923, 4.466, 11.877], [0.892, 1.212, 8.882], [1.892, 6.64, 8.923], [6.378, 7.434, 11.174], [0.219, 6.099, 14.977], [6.396, 6.218, 6.497], [2.681, 4.704, 14.377], [6.425, 4.864, 7.434], [9.197, 1.808, 7.523], [7.686, 9.38, 14.27], [5.918, 7.503, 7.352], [6.14, 3.351, 6.857], [2.119, 2.193, 6.808], [5.834, 2.175, 7.926], [2.942, 2.692, 9.586], [3.899, 4.96, 5.78], [3.366, 5.066, 19.0], [10.445, 3.09, 5.549], [4.702, 3.563, 6.108], [9.507, 3.495, 14.305], [0.662, 9.904, 11.797], [0.574, 5.223, 10.675], [2.151, 0.611, 14.049], [5.593, 6.203, 11.798], [4.04, 2.383, 10.787], [4.809, 3.763, 11.15], [9.268, 0.649, 10.084], [7.493, 2.953, 5.974], [3.506, 1.788, 12.18], [7.845, 7.051, 10.622], [9.907, 8.598, 10.017], [0.472, 2.742, 11.788], [9.209, 6.753, 8.341], [0.376, 6.528, 6.522], [5.028, 0.92, 8.591], [5.316, 6.888, 16.053], [9.854, 1.72, 9.005], [5.696, 10.062, 8.091], [9.309, 6.097, 6.892], [1.32, 4.409, 7.504], [1.101, 1.361, 17.539], [6.571, 10.083, 22.049], [3.15, 8.613, 15.812], [1.317, 2.348, 23.815], [4.821, 3.719, 22.34], [6.722, 8.906, 18.025], [1.329, 0.229, 16.489], [3.073, 6.303, 23.442], [1.616, 8.853, 20.204], [1.321, 3.718, 22.342], [4.457, 5.472, 17.115], [8.32, 8.969, 22.342], [2.095, 1.236, 18.86], [4.824, 5.157, 23.866], [6.388, 2.02, 19.77], [-0.437, 7.625, 19.723], [6.569, 7.557, 21.858], [-0.427, 6.304, 23.442], [-0.432, 7.556, 21.858], [8.321, 7.599, 23.815], [4.688, 8.556, 20.181], [8.64, 10.208, 18.379], [4.823, 10.408, 23.865], [2.818, 6.804, 19.786], [2.982, 5.09, 15.889], [-0.448, 8.879, 18.263], [8.257, 3.71, 20.223], [1.318, 7.598, 23.817], [-0.357, 1.196, 18.273], [1.32, 8.968, 22.344], [6.573, 6.304, 23.442], [3.066, 7.556, 21.859], [6.42, 0.708, 18.018], [-0.429, 1.055, 23.44], [-0.429, 10.082, 22.052], [-0.618, 2.608, 19.757], [8.418, 6.524, 19.378], [8.272, 8.911, 20.202], [1.01, 2.904, 16.928], [-0.433, 2.306, 21.856], [4.987, 3.528, 20.318], [9.754, 3.96, 18.139], [5.476, 1.988, 16.444], [6.6, 7.681, 19.64], [8.321, 10.407, 23.866], [3.064, 2.306, 21.856], [7.758, 4.824, 18.395], [-0.427, 4.833, 22.053], [1.322, 10.406, 23.866], [1.253, 3.377, 20.202], [4.818, 2.349, 23.811], [1.0, 6.291, 19.673], [3.212, 10.172, 19.685], [1.324, 5.156, 23.867], [3.071, 1.055, 23.44], [8.318, 2.349, 23.811], [3.071, 4.832, 22.052], [4.819, 7.599, 23.814], [8.321, 3.72, 22.34], [0.474, 7.613, 15.438], [6.572, 1.056, 23.438], [3.07, 10.082, 22.052], [3.247, 7.307, 17.844], [4.587, 1.036, 19.969], [4.82, 8.97, 22.341], [3.25, 3.037, 19.453], [6.566, 2.308, 21.855], [5.447, 4.111, 15.921], [1.372, 9.34, 14.994], [8.322, 5.158, 23.866], [8.482, 10.206, 16.362], [6.572, 4.835, 22.05], [6.007, 6.031, 18.687], [0.15, 4.009, 17.073], [6.554, 8.453, 12.489], [0.188, 5.108, 16.291], [5.598, 10.134, 16.177], [8.288, 1.155, 19.849], [1.453, 8.745, 12.085], [7.208, 2.466, 15.574], [7.68, 9.184, 12.908], [6.17, 10.001, 17.381], [1.369, 5.54, 13.944], [3.324, 8.509, 17.166], [5.218, 8.46, 14.733], [4.534, 1.639, 14.698], [2.132, 8.66, 13.236], [0.208, 1.833, 13.709], [7.829, 5.014, 16.457], [9.95, 10.177, 14.474], [4.014, 2.74, 17.666], [8.555, 9.689, 12.033], [8.747, 9.938, 15.085]]}, "notes_on_the_results": {"known_limit": "Where our DFT code holds a lanthanide's 4f shell in the core, it uses pslibrary's PAW files with an added f projector. That projector was set by agreement with VASP, so a repeat in VASP isn't wholly independent. "}, "run_times": ["melt and quench of 2 cells with the learned potential PET-MAD, 64 runs (164 atoms): 2,184 to 7,458 s each on 4 vCPUs (AMD EPYC, Intel Xeon).", "r²SCAN relaxation in our DFT code, 128 runs (164 atoms): 127 to 865 s each on 16 vCPUs (AMD EPYC, Intel Xeon).", "HSE06 single point in our DFT code, 4 runs (164 atoms): 640 to 742 s each on 16 vCPUs (AMD EPYC, Intel Xeon)."]}